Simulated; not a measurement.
{"formula": "Na3AcS3", "space_group": "R-3", "property": "spin–orbit splittings at the band edges", "method": {"name": "r²SCAN with spin–orbit coupling", "program": "dft", "known_error": "In our tests on 11 semiconductors with no atom heavier than tellurium, r²SCAN's split-off energies were typically 5% under the measured ones (in Carrier and Wei, arXiv:cond-mat/0403409), while its gaps are usually too narrow, and its spin splittings have had only one test against measurement (Sakano et al., arXiv:1205.3005)."}, "notes": ["The bands, and so the gap, were made self-consistent with spin–orbit coupling, with no atom moved.", "The crystal has an inversion, which with time reversal keeps every level twofold, so no band's spins are split.", "Coordinates of k are in the reciprocal axes of the conventional cell.", "The remaining notes are on the crystal's structure and ground state.", "The gap in r²SCAN+rVV10 is typically 20 to 30% too narrow, by our tests."], "structure": {"cell": {"a": 7.858, "c": 21.068}, "sites": [["Na", "18f", 0.0124, 0.2893, 0.1189], ["Ac", "6c", 0, 0, 0.3339], ["S", "18f", 0.0069, 0.3785, 0.9186]], "relaxed_in": "r²SCAN+rVV10", "starting_structure": "a calculated one from the Alexandria database"}, "values": {"r²SCAN_gap_without_the_coupling_eV": 3.58, "r²SCAN_gap_with_the_coupling_eV": 3.56, "valence_top_at": "near k = (0.09, 0.04, 0.02)", "conduction_bottom_at": "Γ", "valence_spin_splitting_meV": 0, "valence_spin_splitting_coefficient_α_eV_Å": 0, "conduction_spin_splitting_meV": 0, "conduction_spin_splitting_coefficient_α_eV_Å": 0}, "ground_state": {"method": "r²SCAN+rVV10", "program": "dft", "energy_above_hull_meV_per_atom": 49, "magnetic_order": "none"}, "notes_on_the_results": {"notes": ["Without the coupling, neither edge is a threefold level that lies clear of the other bands, so no split-off energy is given."]}, "run_times": {"this_property": ["r²SCAN single point, 2 runs (14 atoms): 12 s (3×3×3 k-mesh) and 19 s (100 k-points) on 4 vCPUs (Intel Xeon).", "r²SCAN single point with band energies (14 atoms, 3×3×3 k-mesh, bands at 52 k-points): 17 s on 16 vCPUs (Intel Xeon).", "r²SCAN single point with band energies (14 atoms, 3×3×3 k-mesh, bands at 25 k-points): 18 s on 4 vCPUs (Intel Xeon).", "r²SCAN+SOC single point with band energies (14 atoms, 3×3×3 k-mesh, with a search for the band edges over many further k-points): 7.2 min on 16 vCPUs (Intel Xeon).", "Together these used 2.0 vCPU-hours."]}}